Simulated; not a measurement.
{"fragment": "CO2", "formula": "CO2", "covered_by": "CO*, 6 in the cell, or 6.0 a nm²", "face": "Rh(111)", "about": "Part of a network of reactions for the thermal atomic layer deposition of Rh on itself. The slab was cut from the crystal at rev-vdW-DF2's lattice (a = 3.811 Å), and is 6.6 Å thick, with its lowest 50% of atoms held. In rev-vdW-DF2's tests of this slab with Cl, CO and an adatom, a finer k-mesh than the energies' moved an energy of adsorption by up to 0.01 eV (0.6%), a wider cell (where the site was the same) by 0.04 eV (2.1%), and more held layers by 0.06 eV (3.0%), where the percentages are of those energies' mean size. The clean slab has no moment in rev-vdW-DF2, but r²SCAN+rVV10 has a magnetic state that is 3 meV an atom lower, which isn't used.", "method": "Plane-wave PAW DFT in our DFT code. rev-vdW-DF2 made the structures and vibrations, from starts that learned potentials proposed, and r²SCAN+rVV10, optB88-vdW and RPBE are single points on those structures. optB88-vdW is close kin to rev-vdW-DF2, so their agreement shows little. RPBE has no dispersion, so it binds large fragments too weakly, to the slab and to each other. A star marks what is adsorbed. Energies are electronic, with no zero-point energy unless they say so. PET-MAD ran with D3 dispersion. The slab is Rh64, with its lowest 32 atoms held, in a cell of 1.01 nm² by 25 Å, with a dipole correction. Its k-mesh is 2×2 shifted for structures and 3×3 shifted for energies, which are extrapolated from a Gaussian smearing of 0.2 eV. Each energy had a search for lower electronic states. rev-vdW-DF2's also tested for a magnet, and the other methods have spin only where it found one. In a bond or a structure the slab's atoms are marked (s) and the layer's (l), and z is from the slab's highest atom under the layer alone. Atoms count as bonded within 1.22 times the sum of their covalent radii plus 0.1 Å, and hollows of different stacking aren't told apart. Wavenumbers are with the slab held still, so by the reduced mass the stretch of a bond to one of its atoms is too low, by up to about half where that atom is much the lighter. The layer is held still too, so the stretch of a heavy atom's bond to one of its light atoms can be several times too low. The layer's copies are spectators, and whatever the equation names is added to them. Every structure has that same count, which stay whole on the slab but are arranged anew, and its energy is taken against the layer alone, as its own search arranged it, which needn't be the lowest way. What is added can squeeze the spectators into the rest of a small cell, which can cost more than on a wide face at this coverage. Only a metal atom that is added, bare or in a complex, may bond to spectators, and not if one of its ligands is their like. Any other bond to one counts as another species, and so as another step. Whether such a layer would form, or last at a process's temperature, isn't tested here.", "the_layer_alone_in_rev-vdW-DF2": {"copies_by_their_bonds": {"C to 3 Rh": 6}}, "known_errors": ["Against 9 binding energies of H, O and small molecules on Ru, Rh and Ir, derived from measurements, the mean absolute error was 0.33 eV (29% of the mean size) in rev-vdW-DF2, 0.49 (43%) in r²SCAN+rVV10, 0.33 (29%) in optB88-vdW and 0.29 (25%) in RPBE. In rev-vdW-DF2, all of them were too strong. RPBE's error is mostly that of NH₃ and two alkanes, which it binds too weakly or not at all. In rev-vdW-DF2, 7 differences between them of over 0.2 eV (0.61 on average) were 25% off, and 100% had the right sign. So rev-vdW-DF2 missed our pass mark (0.2 eV and 25%, with differences under 50% off and 85% right in sign). Trends between faces are barely tested. No measured case had a halogen, a precursor or a large ligand, or was on Mo or a compound.", "That check is of clean faces. Among spectators only two values were checked, water's binding among O on Ru and CO's barrier to burning among O on Rh (with 0.44 of a layer, against the measured 0.5), and the mean absolute error was 0.18 eV (20% of the mean size) in rev-vdW-DF2, 0.33 (37%) in r²SCAN+rVV10, 0.18 (21%) in optB88-vdW and 0.27 (30%) in RPBE. These are too few for a pass.", "A lower arrangement may exist. A fragment that is no step's reactant has seldom had such a start.", "Of 161 random states and tops on covered faces, a search twice as long from another seed found one lower by over 0.1 eV for 29 (18%), by 1.12 eV at most, and only a higher one for 25. It found one for 1 of the 2 that had none.", "In 14 random cases with no spin in the narrower cells, VASP's r²SCAN+rVV10 gave the saddles' heights over their two ends within 0.008 eV of this program's on average (1.0% of their mean size), and 0.04 eV at worst."], "search": "The learned potential PET-MAD relaxed 56 starts, and then 32 changes to the lowest. Another learned potential relaxed the lowest again. DFT relaxed 5 of the proposed structures.", "reaction": "CO2(g) → CO2*", "its_energy_eV": {"covered": {"rev-vdW-DF2": -0.31, "r²SCAN+rVV10": -0.46, "optB88-vdW": -0.39, "RPBE": 0.13, "range": "0.59 eV, 183% of their mean size (0.15 eV without RPBE)", "signs": "differ, but only by RPBE's"}, "clean": {"rev-vdW-DF2": -0.17, "r²SCAN+rVV10": -0.27, "optB88-vdW": -0.23, "RPBE": 0.11}}, "rise_from_the_clean_face_eV": {"rev-vdW-DF2": -0.14, "r²SCAN+rVV10": -0.19, "optB88-vdW": -0.16, "RPBE": 0.03, "range": "0.22 eV, 169% of their mean size (0.05 eV without RPBE)", "signs": "too near zero to tell"}, "in_rev-vdW-DF2": {"bonded": "no bond to the slab", "bonded_on_the_clean_face": "no bond to the slab", "bonds_to_the_slab_Å": "none, and the nearest contact is 2.60 Å", "own_bonds_Å": {"O1–C2": 1.16, "C2–O3": 1.18}, "bader_charge_e": 0.0, "bader_charges_e": {"O1": -1.05, "C2": 2.19, "O3": -1.13}, "work_function_eV": {"the_layer_alone": 6.9, "with_it": 6.71}, "wavenumbers_cm-1": "31 53 66 80 94 609 624 1313 2340", "to_the_nearest_spectators_Å": ["C2–O(l) 2.98", "C2–O(l) 2.98", "O3–O(l) 3.80"], "structure_Å": "O1 0.00 0.00 4.43; C2 -0.53 -0.31 3.45; O3 -1.08 -0.62 2.45; O(l) 1.78 -1.94 2.50; O(l) -0.79 2.51 2.50; O(l) -4.80 0.16 2.50"}, "run_times": ["a search for a fragment's layers with the learned potential PET-MAD (104 atoms): 1,546 s on 16 vCPUs (AMD EPYC).", "anneals by molecular dynamics, and relaxations with a learned potential, and not DFT (76 atoms): 81 s on one shared H100.", "relaxations with a learned potential, and not DFT, 2 runs (76 to 79 atoms): 2 to 4 s each on one shared H100.", "rev-vdW-DF2 relaxation of a slab in our DFT code, 9 runs (76 to 79 atoms): 43 to 290 s each on 16 vCPUs (AMD EPYC, Intel Xeon).", "rev-vdW-DF2 single point on a slab in our DFT code, with a search for lower electronic states, 3 runs (76 to 79 atoms): 25 to 343 s each on 16 vCPUs (AMD EPYC).", "a search for a fragment's poses with the learned potential PET-MAD (67 atoms): 192 s on 16 vCPUs (AMD EPYC).", "a search for a fragment's poses among spectators with the learned potential PET-MAD (79 atoms): 240 s on 16 vCPUs (AMD EPYC).", "r²SCAN+rVV10 single point on a slab in our DFT code, with a search for lower electronic states, 2 runs (76 to 79 atoms): 157 to 169 s each on 16 vCPUs (AMD EPYC).", "optB88-vdW single point on a slab in our DFT code, with a search for lower electronic states, 2 runs (76 to 79 atoms): 47 to 89 s each on 16 vCPUs (AMD EPYC).", "RPBE single point on a slab in our DFT code, with a search for lower electronic states, 2 runs (76 to 79 atoms): 45 to 51 s each on 16 vCPUs (AMD EPYC).", "rev-vdW-DF2 force constants of an adsorbate by finite differences in our DFT code (79 atoms): 963 s on 16 vCPUs (Intel Xeon)."]}